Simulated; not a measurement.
{"formula": "CdP4", "space_group": "P2_1/c", "property": "relaxed structure and ground state", "method": {"name": "r²SCAN", "program": "dft", "in_general": "The crystal is relaxed with density functional theory in a plane-wave PAW code, using r²SCAN, a meta-GGA functional, with spin. DFT starts from a learned potential's guess (PET-MAD or PET-OMat) where that lies near the starting structure, and from the starting structure too where the guess goes far. A few collinear magnetic orders are tried wherever a moment survives, and the relaxation keeps the starting symmetry unless such an order lowers it. All this is at 0 K, for perfectly ordered crystals, without zero-point energy, spin–orbit coupling, a Hubbard U or long-range dispersion forces."}, "structure": {"cell": {"a": 5.29, "b": 5.176, "c": 7.662, "beta": 99.48}, "sites": [["Cd", "2a", 0, 0, 0], ["P", "4e", 0.2622, 0.2104, 0.7517], ["P", "4e", 0.3995, 0.602, 0.1002]], "relaxed_in": "r²SCAN", "starting_structure": "a measured one from the Crystallography Open Database", "before_relaxation": {"space_group": "P2_1/c", "cell": {"a": 5.27, "b": 5.19, "c": 7.66, "beta": 99.47}, "sites": [["Cd", "2a", 0, 0, 0], ["P", "4e", 0.259, 0.205, 0.75], ["P", "4e", 0.398, 0.603, 0.097]]}}, "values": {"volume_Å3_per_atom": 20.69, "density_g_per_cm3": 3.79, "formation_energy_eV_per_atom": -0.142, "cohesive_energy_eV_per_atom": 3.06, "band_gap_eV": 0.62, "least_direct_gap_eV": 0.81, "magnetic_order": "none"}, "measured": ["Measured at an unlisted temperature: a = 5.270 Å, b = 5.190 Å, c = 7.660 Å and β = 99.47° (Krebs et al., Zeitschrift für anorganische und allgemeine Chemie 285, 15, 1956; COD 1537549). The relaxed volume is 0.1% larger. In the measured cell, the relaxed fractional coordinates put every atom within 0.04 Å of its measured place."], "notes_on_the_results": {"notes": ["Relaxed CdP₄: space group P2_1/c, 10 atoms in the primitive cell, 20.69 Å³ per atom, 3.79 g/cm³", "Neighbours: Cd has 6 P (2 at 2.65, 2 at 2.76 and 2 at 2.96 Å) [CdP₆ octahedron, uneven bonds, angles 87 to 93°]. P1 has 2 P at 2.18 Å (107° apart) and 2 Cd at 2.65 and 2.76 Å. P2 has 3 P (2 at 2.18 and 1 at 2.27 Å) and 1 Cd at 2.96 Å.", "Formation energy: −0.142 eV per atom, from hcp Cd (space group P6_3/mmc) and black P (space group Cmce; measured enthalpies usually start from red P or else from white P, which lies higher).", "Magnetism: no moments survive from a start with parallel spins.", "Band gap (r²SCAN): 0.62 eV, indirect, from Γ to a point near k = (0.11, 0, −0.21). At their nearest, the two edges' k-points lie 0.20 Å⁻¹ apart. The least direct gap is 0.81 eV, at a point near k = (0.05, 0, −0.02). Here k is in the reciprocal axes of the conventional cell."]}, "run_times": {"this_calculation": ["r²SCAN single point, 3 runs (10 atoms): from 15 s (200 k-points) to 26 s (48 k-points, spin-polarised) on 4 vCPUs (Intel Xeon), summing to 64 s.", "r²SCAN relaxation (10 atoms, 90 k-points, 5 steps): 10 s on 16 vCPUs (AMD EPYC).", "r²SCAN single point with band energies (10 atoms, 108 k-points, bands at 198 k-points): 11 s on 16 vCPUs (Intel Xeon).", "r²SCAN single point with band energies, 2 runs (10 atoms, 108 k-points): 9 s (bands at 22 k-points) and 15 s (bands at 16 k-points) on 4 vCPUs.", "Together these used 11 vCPU-minutes."]}}